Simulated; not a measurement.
{"series": "The ions of MoCl4X, in the gas", "what_changes": "the ligand X", "about": "These values are gathered from the members' own records, and the series may have further members that aren't given here. A pair of members is compared in the methods that have both. The methods disagree on it if two put it in opposite orders, each by more than any stated margin, and it's otherwise too close to tell if one is within that margin. Signs are counted likewise. A percentage is null where the mean size is within the margin. Agreement between methods doesn't show that they're right.", "quantities": [{"quantity": "the vertical ionisation energy, in eV", "methods_and_checks": ["Single points in PySCF, in a triple-zeta basis with diffuse functions (quadruple zeta for CCSD(T)), on ωB97X-D3(BJ) structures, with a shared spin–orbit shift and, unless the value is vertical, zero-point energy. A member may never have been made. The check that follows covers only the members that are marked as within it. On 24 measured vertical ionisation energies of transition metals' compounds (d⁰ and d¹⁰ halides and oxides, metallocenes and two carbonyls), ωB97M-V is off by a mean of 0.22 eV (2.3%), which passes the limit of 5% that was set beforehand, as do its trends."], "members": [{"member": "MoHCl4 (X = H)", "ωB97M-V": 9.04, "PBE0-D3(BJ)": 8.83, "r²SCAN-D4": 8.53, "B2GP-PLYP-D3(BJ)": 8.51, "CCSD(T)": 8.73}, {"member": "MoMeCl4 (X = Me)", "ωB97M-V": 9.08, "PBE0-D3(BJ)": 8.84, "r²SCAN-D4": 8.52, "B2GP-PLYP-D3(BJ)": 8.56, "CCSD(T)": 8.78}, {"member": "MoEtCl4 (X = Et)", "ωB97M-V": 8.93, "PBE0-D3(BJ)": 8.68, "r²SCAN-D4": 8.37, "B2GP-PLYP-D3(BJ)": 8.39, "CCSD(T)": 8.64}, {"member": "MoFCl4 (X = F)", "note": "ωB97M-V is 0.41 eV from CCSD(T) for this value, so the main value is unsure. CCSD(T) is unsure, since its triples move it by 0.72 eV for this value.", "ωB97M-V": 9.82, "PBE0-D3(BJ)": 9.51, "r²SCAN-D4": 9.11, "B2GP-PLYP-D3(BJ)": 9.11, "CCSD(T)": 9.41}, {"member": "MoCl5 (X = Cl)", "note": "ωB97M-V is 0.39 eV from CCSD(T) for this value, so the main value is unsure. CCSD(T) is unsure, since its triples move it by 0.68 eV for this value.", "ωB97M-V": 9.56, "PBE0-D3(BJ)": 9.25, "r²SCAN-D4": 8.87, "B2GP-PLYP-D3(BJ)": 8.86, "CCSD(T)": 9.17}, {"member": "MoCl4Br (X = Br)", "note": "ωB97M-V is 0.41 eV from CCSD(T) for this value, so the main value is unsure. CCSD(T) is unsure, since its triples move it by 0.65 eV for this value.", "ωB97M-V": 9.46, "PBE0-D3(BJ)": 9.14, "r²SCAN-D4": 8.77, "B2GP-PLYP-D3(BJ)": 8.73, "CCSD(T)": 9.06}, {"member": "MoCl4I (X = I)", "note": "ωB97M-V is 0.44 eV from CCSD(T) for this value, so the main value is unsure. CCSD(T) is unsure, since its triples move it by 0.62 eV for this value.", "ωB97M-V": 9.3, "PBE0-D3(BJ)": 8.96, "r²SCAN-D4": 8.61, "B2GP-PLYP-D3(BJ)": 8.53, "CCSD(T)": 8.85}, {"member": "MoCl4(NH2) (X = NH2, amido)", "note": "ωB97M-V is 0.37 eV from CCSD(T) for this value, so the main value is unsure. CCSD(T) is unsure, since its triples move it by 0.64 eV for this value.", "ωB97M-V": 9.37, "PBE0-D3(BJ)": 9.09, "r²SCAN-D4": 8.74, "B2GP-PLYP-D3(BJ)": 8.73, "CCSD(T)": 9.0}, {"member": "MoCl4(NMe2) (X = NMe2, dimethylamido)", "note": "In the reference determinant of B2GP-PLYP-D3(BJ), MoCl4(NMe2) is a mixture of spins (⟨S²⟩ is 1.00, against 0.75 for a pure doublet), which makes B2GP-PLYP-D3(BJ) less sure.", "ωB97M-V": 8.79, "PBE0-D3(BJ)": 8.5, "r²SCAN-D4": 8.15, "B2GP-PLYP-D3(BJ)": 7.89}, {"member": "MoCl4(NEtMe) (X = NEtMe, ethylmethylamido)", "note": "ωB97M-V lies 0.31 eV outside the other functionals' range for this value, so the main value is unsure. In smaller compounds of transition metals where it did so, CCSD(T) usually lay towards the others.", "ωB97M-V": 8.59, "PBE0-D3(BJ)": 8.28, "r²SCAN-D4": 7.93, "B2GP-PLYP-D3(BJ)": 7.9}, {"member": "MoCl4(NEt2) (X = NEt2, diethylamido)", "note": "ωB97M-V lies 0.32 eV outside the other functionals' range for this value, so the main value is unsure. In smaller compounds of transition metals where it did so, CCSD(T) usually lay towards the others.", "ωB97M-V": 8.53, "PBE0-D3(BJ)": 8.22, "r²SCAN-D4": 7.86, "B2GP-PLYP-D3(BJ)": 7.83}, {"member": "MoCl4(OH) (X = OH, hydroxo)", "note": "ωB97M-V is 0.40 eV from CCSD(T) for this value, so the main value is unsure. CCSD(T) is unsure, since its triples move it by 0.70 eV for this value.", "ωB97M-V": 9.53, "PBE0-D3(BJ)": 9.21, "r²SCAN-D4": 8.82, "B2GP-PLYP-D3(BJ)": 8.84, "CCSD(T)": 9.13}, {"member": "MoCl4(OMe) (X = OMe, methoxo)", "note": "ωB97M-V is 0.38 eV from CCSD(T) for this value, so the main value is unsure. CCSD(T) is unsure, since its triples move it by 0.67 eV for this value.", "ωB97M-V": 9.19, "PBE0-D3(BJ)": 8.86, "r²SCAN-D4": 8.46, "B2GP-PLYP-D3(BJ)": 8.49, "CCSD(T)": 8.81}, {"member": "MoCl4(OEt) (X = OEt, ethoxo)", "note": "ωB97M-V lies 0.34 eV outside the other functionals' range for this value, so the main value is unsure. In smaller compounds of transition metals where it did so, CCSD(T) usually lay towards the others.", "ωB97M-V": 9.11, "PBE0-D3(BJ)": 8.77, "r²SCAN-D4": 8.38, "B2GP-PLYP-D3(BJ)": 8.41}, {"member": "MoCl4(OiPr) (X = OiPr, isopropoxo)", "note": "ωB97M-V lies 0.34 eV outside the other functionals' range for this value, so the main value is unsure. In smaller compounds of transition metals where it did so, CCSD(T) usually lay towards the others.", "ωB97M-V": 9.02, "PBE0-D3(BJ)": 8.67, "r²SCAN-D4": 8.28, "B2GP-PLYP-D3(BJ)": 8.31}, {"member": "MoCl4(OtBu) (X = OtBu, tert-butoxo)", "note": "ωB97M-V lies 0.34 eV outside the other functionals' range for this value, so the main value is unsure. In smaller compounds of transition metals where it did so, CCSD(T) usually lay towards the others.", "ωB97M-V": 8.93, "PBE0-D3(BJ)": 8.58, "r²SCAN-D4": 8.19, "B2GP-PLYP-D3(BJ)": 8.25}], "agreement": {"margin": 0.05, "all methods": {"on_each_member's_sign": {"agree": 16, "disagree": 0}, "on_each_pair's_order": {"agree": 103, "disagree": 4, "too_close_to_tell": 13}}, "PBE0-D3(BJ) against ωB97M-V": {"on_each_member's_sign": {"agree": 16, "disagree": 0}, "on_each_pair's_order": {"agree": 110, "disagree": 1, "too_close_to_tell": 9}, "mean_difference": -0.304, "mean_absolute_difference_as_percent_of_the_mean_size": 3.3, "mean_absolute_difference_in_changes_between_members_as_percent_of_their_mean_size": 10.9}, "r²SCAN-D4 against ωB97M-V": {"on_each_member's_sign": {"agree": 16, "disagree": 0}, "on_each_pair's_order": {"agree": 107, "disagree": 4, "too_close_to_tell": 9}, "mean_difference": -0.666, "mean_absolute_difference_as_percent_of_the_mean_size": 7.3, "mean_absolute_difference_in_changes_between_members_as_percent_of_their_mean_size": 18.8}, "B2GP-PLYP-D3(BJ) against ωB97M-V": {"on_each_member's_sign": {"agree": 16, "disagree": 0}, "on_each_pair's_order": {"agree": 105, "disagree": 3, "too_close_to_tell": 12}, "mean_difference": -0.682, "mean_absolute_difference_as_percent_of_the_mean_size": 7.5, "mean_absolute_difference_in_changes_between_members_as_percent_of_their_mean_size": 23.7}, "CCSD(T) against ωB97M-V": {"on_each_member's_sign": {"agree": 10, "disagree": 0}, "on_each_pair's_order": {"agree": 41, "disagree": 0, "too_close_to_tell": 4}, "mean_difference": -0.37, "mean_absolute_difference_as_percent_of_the_mean_size": 4.0, "mean_absolute_difference_in_changes_between_members_as_percent_of_their_mean_size": 18.7}}}, {"quantity": "the adiabatic ionisation energy, in eV", "methods_and_checks": ["Single points in PySCF, in a triple-zeta basis with diffuse functions (quadruple zeta for CCSD(T)), on ωB97X-D3(BJ) structures, with a shared spin–orbit shift and, unless the value is vertical, zero-point energy. A member may never have been made. Each ion has the lowest form that any start reached. Other isomers weren't searched for, and may lie lower. The check that follows covers only the members that are marked as within it. On 23 measured adiabatic ionisation energies of transition metals' compounds (small oxides, carbonyls, Cp compounds and three monofluorides), ωB97M-V is off by a mean of 0.22 eV (2.9%), which passes the limit of 5% that was set beforehand, as do its trends."], "members": [{"member": "MoHCl4 (X = H)", "note": "MoHCl4⁺ has 1 stretched or broken Mo–H bond (2.94 Å) and 1 new Cl–H contact at a bonding distance (1.29 Å). So this value isn't comparable with an intact ion's.", "ωB97M-V": 8.07, "PBE0-D3(BJ)": 8.14, "r²SCAN-D4": 8.28, "B2GP-PLYP-D3(BJ)": 8.22, "CCSD(T)": 8.23}, {"member": "MoMeCl4 (X = Me)", "note": "MoMeCl4⁺ has 1 stretched or broken Mo–C bond (3.36 Å) and 1 new C–Cl contact at a bonding distance (1.82 Å). So this value isn't comparable with an intact ion's.", "ωB97M-V": 7.97, "PBE0-D3(BJ)": 8.02, "r²SCAN-D4": 8.22, "B2GP-PLYP-D3(BJ)": 8.2, "CCSD(T)": 8.19}, {"member": "MoEtCl4 (X = Et)", "note": "MoEtCl4⁺ has 1 stretched or broken Mo–C bond (3.45 Å) and 1 new C–Cl contact at a bonding distance (1.87 Å). So this value isn't comparable with an intact ion's.", "ωB97M-V": 7.71, "PBE0-D3(BJ)": 7.75, "r²SCAN-D4": 7.9, "B2GP-PLYP-D3(BJ)": 7.93, "CCSD(T)": 7.97}, {"member": "MoFCl4 (X = F)", "ωB97M-V": 9.55, "PBE0-D3(BJ)": 9.3, "r²SCAN-D4": 9.0, "B2GP-PLYP-D3(BJ)": 9.02, "CCSD(T)": 9.27}, {"member": "MoCl5 (X = Cl)", "ωB97M-V": 9.47, "PBE0-D3(BJ)": 9.17, "r²SCAN-D4": 8.88, "B2GP-PLYP-D3(BJ)": 8.88, "CCSD(T)": 9.16}, {"member": "MoCl4Br (X = Br)", "ωB97M-V": 9.37, "PBE0-D3(BJ)": 9.08, "r²SCAN-D4": 8.81, "B2GP-PLYP-D3(BJ)": 8.76, "CCSD(T)": 9.06}, {"member": "MoCl4I (X = I)", "note": "ωB97M-V is 0.37 eV from CCSD(T) for this value, so the main value is unsure. The triplet of MoCl4I⁺ lies too close to its singlet to be sure of its spin.", "ωB97M-V": 9.22, "PBE0-D3(BJ)": 8.91, "r²SCAN-D4": 8.65, "B2GP-PLYP-D3(BJ)": 8.53, "CCSD(T)": 8.85}, {"member": "MoCl4(NH2) (X = NH2, amido)", "ωB97M-V": 9.2, "PBE0-D3(BJ)": 8.94, "r²SCAN-D4": 8.68, "B2GP-PLYP-D3(BJ)": 8.65, "CCSD(T)": 8.9}, {"member": "MoCl4(NMe2) (X = NMe2, dimethylamido)", "note": "In ωB97M-V the form found of MoCl4(NMe2)⁺ lies 1.14 eV above MoCl4 and NMe2⁺ (rearranged), so it's at best metastable, and a loose complex of those would be lower. In the reference determinant of B2GP-PLYP-D3(BJ), MoCl4(NMe2) is a mixture of spins (⟨S²⟩ is 1.00, against 0.75 for a pure doublet), which makes B2GP-PLYP-D3(BJ) less sure.", "ωB97M-V": 8.53, "PBE0-D3(BJ)": 8.26, "r²SCAN-D4": 8.03, "B2GP-PLYP-D3(BJ)": 7.77}, {"member": "MoCl4(NEtMe) (X = NEtMe, ethylmethylamido)", "note": "In ωB97M-V the form found of MoCl4(NEtMe)⁺ lies 1.60 eV above MoCl4 and NEtMe⁺ (rearranged), so it's at best metastable, and a loose complex of those would be lower.", "ωB97M-V": 8.5, "PBE0-D3(BJ)": 8.2, "r²SCAN-D4": 7.93, "B2GP-PLYP-D3(BJ)": 7.89}, {"member": "MoCl4(NEt2) (X = NEt2, diethylamido)", "note": "In ωB97M-V the form found of MoCl4(NEt2)⁺ lies 1.58 eV above MoCl4 and NEt2⁺ (rearranged), so it's at best metastable, and a loose complex of those would be lower. ωB97M-V lies 0.30 eV outside the other functionals' range for this value, so the main value is unsure. In smaller compounds of transition metals where it did so, CCSD(T) usually lay towards the others.", "ωB97M-V": 8.43, "PBE0-D3(BJ)": 8.13, "r²SCAN-D4": 7.85, "B2GP-PLYP-D3(BJ)": 7.81}, {"member": "MoCl4(OH) (X = OH, hydroxo)", "ωB97M-V": 9.22, "PBE0-D3(BJ)": 8.99, "r²SCAN-D4": 8.73, "B2GP-PLYP-D3(BJ)": 8.69, "CCSD(T)": 8.93}, {"member": "MoCl4(OMe) (X = OMe, methoxo)", "ωB97M-V": 8.83, "PBE0-D3(BJ)": 8.53, "r²SCAN-D4": 8.23, "B2GP-PLYP-D3(BJ)": 8.21, "CCSD(T)": 8.5}, {"member": "MoCl4(OEt) (X = OEt, ethoxo)", "note": "In ωB97M-V the form found of MoCl4(OEt)⁺ lies 0.35 eV above MoCl4 and OEt⁺ (rearranged), so it's at best metastable, and a loose complex of those would be lower. ωB97M-V lies 0.31 eV outside the other functionals' range for this value, so the main value is unsure. In smaller compounds of transition metals where it did so, CCSD(T) usually lay towards the others.", "ωB97M-V": 8.79, "PBE0-D3(BJ)": 8.48, "r²SCAN-D4": 8.18, "B2GP-PLYP-D3(BJ)": 8.15}, {"member": "MoCl4(OiPr) (X = OiPr, isopropoxo)", "note": "In ωB97M-V the form found of MoCl4(OiPr)⁺ lies 0.84 eV above MoCl4 and OiPr⁺ (rearranged), so it's at best metastable, and a loose complex of those would be lower. ωB97M-V lies 0.32 eV outside the other functionals' range for this value, so the main value is unsure. In smaller compounds of transition metals where it did so, CCSD(T) usually lay towards the others.", "ωB97M-V": 8.72, "PBE0-D3(BJ)": 8.4, "r²SCAN-D4": 8.1, "B2GP-PLYP-D3(BJ)": 8.07}, {"member": "MoCl4(OtBu) (X = OtBu, tert-butoxo)", "note": "MoCl4(OtBu)⁺ has 1 stretched or broken C–O bond (3.80 Å) and 1 new Cl–C contact at a bonding distance (1.93 Å). So this value isn't comparable with an intact ion's.", "ωB97M-V": 8.23, "PBE0-D3(BJ)": 8.08, "r²SCAN-D4": 7.84, "B2GP-PLYP-D3(BJ)": 7.67}], "agreement": {"margin": 0.05, "all methods": {"on_each_member's_sign": {"agree": 16, "disagree": 0}, "on_each_pair's_order": {"agree": 94, "disagree": 15, "too_close_to_tell": 11}}, "PBE0-D3(BJ) against ωB97M-V": {"on_each_member's_sign": {"agree": 16, "disagree": 0}, "on_each_pair's_order": {"agree": 112, "disagree": 1, "too_close_to_tell": 7}, "mean_difference": -0.214, "mean_absolute_difference_as_percent_of_the_mean_size": 2.7, "mean_absolute_difference_in_changes_between_members_as_percent_of_their_mean_size": 20.7}, "r²SCAN-D4 against ωB97M-V": {"on_each_member's_sign": {"agree": 16, "disagree": 0}, "on_each_pair's_order": {"agree": 97, "disagree": 12, "too_close_to_tell": 11}, "mean_difference": -0.406, "mean_absolute_difference_as_percent_of_the_mean_size": 5.6, "mean_absolute_difference_in_changes_between_members_as_percent_of_their_mean_size": 44.0}, "B2GP-PLYP-D3(BJ) against ωB97M-V": {"on_each_member's_sign": {"agree": 16, "disagree": 0}, "on_each_pair's_order": {"agree": 95, "disagree": 14, "too_close_to_tell": 11}, "mean_difference": -0.46, "mean_absolute_difference_as_percent_of_the_mean_size": 6.1, "mean_absolute_difference_in_changes_between_members_as_percent_of_their_mean_size": 46.8}, "CCSD(T) against ωB97M-V": {"on_each_member's_sign": {"agree": 10, "disagree": 0}, "on_each_pair's_order": {"agree": 41, "disagree": 0, "too_close_to_tell": 4}, "mean_difference": -0.155, "mean_absolute_difference_as_percent_of_the_mean_size": 3.2, "mean_absolute_difference_in_changes_between_members_as_percent_of_their_mean_size": 34.4}}}, {"quantity": "the adiabatic electron affinity, in eV", "methods_and_checks": ["Single points in PySCF, in a triple-zeta basis with diffuse functions (quadruple zeta for CCSD(T)), on ωB97X-D3(BJ) structures, with a shared spin–orbit shift and, unless the value is vertical, zero-point energy. A member may never have been made. Each ion has the lowest form that any start reached. Other isomers weren't searched for, and may lie lower. The check that follows covers only the members that are marked as within it. On 36 measured adiabatic electron affinities of transition metals' compounds (mostly oxides and carbonyls, with only two halides), ωB97M-V is off by a mean of 0.20 eV (9.8%), which passes the limit of 12% that was set beforehand, as do its trends."], "members": [{"member": "MoHCl4 (X = H)", "ωB97M-V": 3.69, "PBE0-D3(BJ)": 3.44, "r²SCAN-D4": 3.29, "B2GP-PLYP-D3(BJ)": 3.39, "CCSD(T)": 3.55}, {"member": "MoMeCl4 (X = Me)", "ωB97M-V": 3.88, "PBE0-D3(BJ)": 3.63, "r²SCAN-D4": 3.46, "B2GP-PLYP-D3(BJ)": 3.55, "CCSD(T)": 3.72}, {"member": "MoEtCl4 (X = Et)", "ωB97M-V": 3.79, "PBE0-D3(BJ)": 3.55, "r²SCAN-D4": 3.4, "B2GP-PLYP-D3(BJ)": 3.49, "CCSD(T)": 3.63}, {"member": "MoFCl4 (X = F)", "ωB97M-V": 4.24, "PBE0-D3(BJ)": 3.95, "r²SCAN-D4": 3.72, "B2GP-PLYP-D3(BJ)": 3.89, "CCSD(T)": 4.08}, {"member": "MoCl5 (X = Cl)", "ωB97M-V": 4.39, "PBE0-D3(BJ)": 4.1, "r²SCAN-D4": 3.89, "B2GP-PLYP-D3(BJ)": 3.98, "CCSD(T)": 4.2}, {"member": "MoCl4Br (X = Br)", "ωB97M-V": 4.42, "PBE0-D3(BJ)": 4.12, "r²SCAN-D4": 3.91, "B2GP-PLYP-D3(BJ)": 3.97, "CCSD(T)": 4.21}, {"member": "MoCl4I (X = I)", "ωB97M-V": 4.42, "PBE0-D3(BJ)": 4.09, "r²SCAN-D4": 3.88, "B2GP-PLYP-D3(BJ)": 3.9, "CCSD(T)": 4.16}, {"member": "MoCl4(NH2) (X = NH2, amido)", "ωB97M-V": 3.93, "PBE0-D3(BJ)": 3.64, "r²SCAN-D4": 3.43, "B2GP-PLYP-D3(BJ)": 3.57, "CCSD(T)": 3.77}, {"member": "MoCl4(NMe2) (X = NMe2, dimethylamido)", "note": "In the reference determinant of B2GP-PLYP-D3(BJ), MoCl4(NMe2) is a mixture of spins (⟨S²⟩ is 1.00, against 0.75 for a pure doublet), which makes B2GP-PLYP-D3(BJ) less sure.", "ωB97M-V": 3.76, "PBE0-D3(BJ)": 3.47, "r²SCAN-D4": 3.26, "B2GP-PLYP-D3(BJ)": 3.57}, {"member": "MoCl4(NEtMe) (X = NEtMe, ethylmethylamido)", "ωB97M-V": 3.69, "PBE0-D3(BJ)": 3.43, "r²SCAN-D4": 3.26, "B2GP-PLYP-D3(BJ)": 3.35}, {"member": "MoCl4(NEt2) (X = NEt2, diethylamido)", "ωB97M-V": 3.7, "PBE0-D3(BJ)": 3.43, "r²SCAN-D4": 3.27, "B2GP-PLYP-D3(BJ)": 3.35}, {"member": "MoCl4(OH) (X = OH, hydroxo)", "ωB97M-V": 4.17, "PBE0-D3(BJ)": 3.9, "r²SCAN-D4": 3.69, "B2GP-PLYP-D3(BJ)": 3.83, "CCSD(T)": 4.03}, {"member": "MoCl4(OMe) (X = OMe, methoxo)", "ωB97M-V": 3.81, "PBE0-D3(BJ)": 3.55, "r²SCAN-D4": 3.37, "B2GP-PLYP-D3(BJ)": 3.44, "CCSD(T)": 3.66}, {"member": "MoCl4(OEt) (X = OEt, ethoxo)", "ωB97M-V": 3.77, "PBE0-D3(BJ)": 3.52, "r²SCAN-D4": 3.33, "B2GP-PLYP-D3(BJ)": 3.4}, {"member": "MoCl4(OiPr) (X = OiPr, isopropoxo)", "ωB97M-V": 3.73, "PBE0-D3(BJ)": 3.48, "r²SCAN-D4": 3.3, "B2GP-PLYP-D3(BJ)": 3.36}, {"member": "MoCl4(OtBu) (X = OtBu, tert-butoxo)", "ωB97M-V": 3.58, "PBE0-D3(BJ)": 3.35, "r²SCAN-D4": 3.18, "B2GP-PLYP-D3(BJ)": 3.21}], "agreement": {"margin": 0.05, "all methods": {"on_each_member's_sign": {"agree": 16, "disagree": 0}, "on_each_pair's_order": {"agree": 90, "disagree": 3, "too_close_to_tell": 27}}, "PBE0-D3(BJ) against ωB97M-V": {"on_each_member's_sign": {"agree": 16, "disagree": 0}, "on_each_pair's_order": {"agree": 98, "disagree": 0, "too_close_to_tell": 22}, "mean_difference": -0.27, "mean_absolute_difference_as_percent_of_the_mean_size": 6.9, "mean_absolute_difference_in_changes_between_members_as_percent_of_their_mean_size": 9.2}, "r²SCAN-D4 against ωB97M-V": {"on_each_member's_sign": {"agree": 16, "disagree": 0}, "on_each_pair's_order": {"agree": 96, "disagree": 0, "too_close_to_tell": 24}, "mean_difference": -0.458, "mean_absolute_difference_as_percent_of_the_mean_size": 11.6, "mean_absolute_difference_in_changes_between_members_as_percent_of_their_mean_size": 17.3}, "B2GP-PLYP-D3(BJ) against ωB97M-V": {"on_each_member's_sign": {"agree": 16, "disagree": 0}, "on_each_pair's_order": {"agree": 95, "disagree": 0, "too_close_to_tell": 25}, "mean_difference": -0.357, "mean_absolute_difference_as_percent_of_the_mean_size": 9.1, "mean_absolute_difference_in_changes_between_members_as_percent_of_their_mean_size": 22.9}, "CCSD(T) against ωB97M-V": {"on_each_member's_sign": {"agree": 10, "disagree": 0}, "on_each_pair's_order": {"agree": 39, "disagree": 0, "too_close_to_tell": 6}, "mean_difference": -0.173, "mean_absolute_difference_as_percent_of_the_mean_size": 4.2, "mean_absolute_difference_in_changes_between_members_as_percent_of_their_mean_size": 11.6}}}, {"quantity": "the peak of the total cross section for ionisation by electrons, in Å²", "methods_and_checks": ["The binary-encounter-Bethe (BEB) model, on PySCF's Hartree–Fock orbitals with its threshold moved to DFT's ionisation energy, or on G₀W₀'s levels from ωB97X-D3(BJ). Both have core potentials beyond Ne. On 1 measured peak cross section of a transition metal's compound, BEB on Hartree–Fock's levels is off by 0.30 Å² (2.0%), but that is too few to judge."], "members": [{"member": "MoHCl4 (X = H)", "BEB on Hartree–Fock's levels": 16.1, "BEB on G₀W₀'s levels": 18.9}, {"member": "MoMeCl4 (X = Me)", "BEB on Hartree–Fock's levels": 18.7, "BEB on G₀W₀'s levels": 22.1}, {"member": "MoEtCl4 (X = Et)", "BEB on Hartree–Fock's levels": 21.1, "BEB on G₀W₀'s levels": 25.0}, {"member": "MoFCl4 (X = F)", "BEB on Hartree–Fock's levels": 16.0, "BEB on G₀W₀'s levels": 19.0}, {"member": "MoCl5 (X = Cl)", "BEB on Hartree–Fock's levels": 18.4, "BEB on G₀W₀'s levels": 21.9}, {"member": "MoCl4Br (X = Br)", "BEB on Hartree–Fock's levels": 19.2, "BEB on G₀W₀'s levels": 22.8}, {"member": "MoCl4I (X = I)", "BEB on Hartree–Fock's levels": 20.4, "BEB on G₀W₀'s levels": 24.1}, {"member": "MoCl4(NH2) (X = NH2, amido)", "BEB on Hartree–Fock's levels": 18.2, "BEB on G₀W₀'s levels": 21.6}, {"member": "MoCl4(NMe2) (X = NMe2, dimethylamido)", "note": "In the reference determinant of B2GP-PLYP-D3(BJ), MoCl4(NMe2) is a mixture of spins (⟨S²⟩ is 1.00, against 0.75 for a pure doublet), which makes B2GP-PLYP-D3(BJ) less sure.", "BEB on Hartree–Fock's levels": 23.3, "BEB on G₀W₀'s levels": 27.5}, {"member": "MoCl4(NEtMe) (X = NEtMe, ethylmethylamido)", "BEB on Hartree–Fock's levels": 25.7, "BEB on G₀W₀'s levels": 30.2}, {"member": "MoCl4(NEt2) (X = NEt2, diethylamido)", "BEB on Hartree–Fock's levels": 28.0, "BEB on G₀W₀'s levels": 33.0}, {"member": "MoCl4(OH) (X = OH, hydroxo)", "BEB on Hartree–Fock's levels": 17.1, "BEB on G₀W₀'s levels": 20.3}, {"member": "MoCl4(OMe) (X = OMe, methoxo)", "BEB on Hartree–Fock's levels": 19.7, "BEB on G₀W₀'s levels": 23.5}, {"member": "MoCl4(OEt) (X = OEt, ethoxo)", "BEB on Hartree–Fock's levels": 22.0, "BEB on G₀W₀'s levels": 26.1}, {"member": "MoCl4(OiPr) (X = OiPr, isopropoxo)", "BEB on Hartree–Fock's levels": 24.4, "BEB on G₀W₀'s levels": 28.8}, {"member": "MoCl4(OtBu) (X = OtBu, tert-butoxo)", "BEB on Hartree–Fock's levels": 26.8, "BEB on G₀W₀'s levels": 31.7}], "agreement": {"BEB on G₀W₀'s levels against BEB on Hartree–Fock's levels": {"on_each_member's_sign": {"agree": 16, "disagree": 0}, "on_each_pair's_order": {"agree": 119, "disagree": 1}, "mean_difference": 3.84, "mean_absolute_difference_as_percent_of_the_mean_size": 18.3, "mean_absolute_difference_in_changes_between_members_as_percent_of_their_mean_size": 17.2}}}, {"quantity": "the mean static electronic polarisability, in Å³", "methods_and_checks": ["ωB97M-V without its VV10 term, in PySCF, with all electrons in x2c-TZVPPall and diffuse functions. The polarisability is the electronic part alone, from the dipole in small static fields. The check that follows covers only the members that are marked as within it. On 16 measured polarisabilities (of hydrides, halides, three metallocenes and OsO4), ωB97M-V is off by a mean of 0.31 Å³ (3.6%), which passes the limit of 6% that was set beforehand, as do its trends."], "members": [{"member": "MoHCl4 (X = H)", "ωB97M-V": 16.2}, {"member": "MoMeCl4 (X = Me)", "ωB97M-V": 17.8}, {"member": "MoEtCl4 (X = Et)", "ωB97M-V": 19.6}, {"member": "MoFCl4 (X = F)", "ωB97M-V": 16.1}, {"member": "MoCl5 (X = Cl)", "ωB97M-V": 18.4}, {"member": "MoCl4Br (X = Br)", "ωB97M-V": 19.5}, {"member": "MoCl4I (X = I)", "ωB97M-V": 21.8}, {"member": "MoCl4(NH2) (X = NH2, amido)", "ωB97M-V": 17.8}, {"member": "MoCl4(NMe2) (X = NMe2, dimethylamido)", "note": "In the reference determinant of B2GP-PLYP-D3(BJ), MoCl4(NMe2) is a mixture of spins (⟨S²⟩ is 1.00, against 0.75 for a pure doublet), which makes B2GP-PLYP-D3(BJ) less sure.", "ωB97M-V": 21.4}, {"member": "MoCl4(NEtMe) (X = NEtMe, ethylmethylamido)", "ωB97M-V": 22.9}, {"member": "MoCl4(NEt2) (X = NEt2, diethylamido)", "ωB97M-V": 24.7}, {"member": "MoCl4(OH) (X = OH, hydroxo)", "ωB97M-V": 17.4}, {"member": "MoCl4(OMe) (X = OMe, methoxo)", "ωB97M-V": 18.7}, {"member": "MoCl4(OEt) (X = OEt, ethoxo)", "ωB97M-V": 20.3}, {"member": "MoCl4(OiPr) (X = OiPr, isopropoxo)", "ωB97M-V": 22.2}, {"member": "MoCl4(OtBu) (X = OtBu, tert-butoxo)", "ωB97M-V": 23.7}]}]}